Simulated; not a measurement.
{"formula": "CsFe2PdCl8", "space_group": "C2/m", "property": "band gap", "method": {"name": "HSE06, without phonons or spin–orbit coupling", "program": "dft", "known_error": "In our tests on 44 magnetic insulators of 3d metals, HSE06 missed the measured gap, mostly an edge of absorption, by 0.7 eV on average, and was usually too wide."}, "notes": ["Whether the gap is direct is judged in the zone of the magnetic cell, which is twice as large as the crystal's primitive cell and folds its bands.", "The remaining notes are on the crystal's structure and ground state.", "r²SCAN+U+rVV10 can choose the wrong magnetic order, or give one to a crystal that really has none."], "structure": {"cell": {"a": 12.553, "b": 6.71, "c": 8.675, "beta": 112.18}, "sites": [["Cs", "2a", 0, 0, 0], ["Fe", "4i", 0.1928, 0, 0.6608], ["Pd", "2d", 0, 0.5, 0.5], ["Cl", "4i", 0.1919, 0, 0.4085], ["Cl", "4i", 0.3667, 0, 0.8538], ["Cl", "8j", 0.0953, 0.2562, 0.7118]], "relaxed_in": "r²SCAN+U+rVV10 (U = 2.5 eV on Fe)", "starting_structure": "a calculated one from the Alexandria database"}, "values": {"band_gap_eV": 1.63, "gap_type": "indirect", "least_direct_gap_eV": 1.68, "sizes_of_the_largest_moments_within_atomic_spheres_μB": {"Fe": 3.89, "Pd": 0.58, "Cl": 0.14}}, "ground_state": {"method": "r²SCAN+U+rVV10", "program": "dft", "energy_above_hull_meV_per_atom": 99, "band_gap_eV": 0.92, "magnetic_order": "antiferromagnetic"}, "run_times": {"this_property": ["HSE06 single point with band energies (24 atoms, 15 k-points, bands at 5 k-points, spin-polarised): 77 s on 32 vCPUs (AMD EPYC)."]}}